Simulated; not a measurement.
{"formula": "AuSb2As", "space_group": "Cm", "property": "relaxed structure and formation energy", "method": {"name": "r²SCAN", "program": "dft", "known_error": "On compounds other than oxides and halides in our tests, it missed measured formation enthalpies by 0.06 eV per atom and volumes by 1.6% on average. Its competing phases and elements may have used any of our builds. Put on one zero, their energies agreed within 0.13 meV per atom in nine of ten, but about one magnetic run in fifty ended in another state."}, "notes": ["A learned potential took the relaxation's first steps, and DFT finished it. No distortion of lower symmetry was looked for, except any that an order of spins or orbitals brings, so the crystal may be unstable against one.", "The values with spin–orbit coupling rest on a further run, with no atom moved. All the others leave it out.", "The hull is built from a list of measured and predicted phases of these elements, in the same method. Most of those were relaxed by a learned potential and then loosely by DFT, which in a few left the potential's cell as it was.", "In our tests the cohesive energies of 22 transition metals missed by 0.4 eV per atom on average, and a compound carries its elements' errors in proportion.", "The states at the Fermi level are averaged over about 0.1 eV.", "A label such as Sb1 counts that element's sites, in the structure's order.", "The formation energy is relative to fcc Au, rhombohedral Sb and black As (not its usual form)."], "values": {"formation_energy_eV_per_atom": 0.004, "energy_above_hull_meV_per_atom": 49, "cohesive_energy_eV_per_atom": 2.84, "band_gap_eV": 0.0, "states_at_fermi_level_per_eV_per_atom": 0.34, "unenhanced_sommerfeld_coefficient_mJ_per_K2_per_mol_of_atoms": 0.81, "density_g_per_cm3": 8.89, "volume_Å3_per_atom": 24.07, "magnetic_order": "none", "formation_energy_with_spin_orbit_eV_per_atom": 0.001, "band_gap_with_spin_orbit_eV": 0.0, "states_at_fermi_level_with_spin_orbit_per_eV_per_atom": 0.33, "dimensions_of_bonding": 3, "is_polar": true, "nearest_neighbours_Å": {"Au–As": 2.64, "Sb–As": 2.68, "Au–Sb": 2.77}, "neighbours": {"Au": "1 As at 2.64 Å and 5 Sb (1 at 2.77, 2 at 2.91 and 2 at 2.92 Å)", "Sb1": "4 As (2 at 2.68 and 2 at 3.20 Å), 1 Au at 2.77 Å and 1 Sb at 3.04 Å [SbAs₄, all to one side, with angles of 76, 94 and 165°]", "Sb2": "4 Au (2 at 2.91 and 2 at 2.92 Å), 1 As at 2.99 Å and 1 Sb at 3.04 Å", "As": "1 Au at 2.64 Å and 5 Sb (2 at 2.68, 1 at 2.99 and 2 at 3.20 Å)"}, "shortest_distances_of_other_pairs_Å": {"Au–Au": 3.93}, "lowest_mixture_of_other_formulas": [{"formula": "AuSb2", "space_group": "Pa-3", "share_of_atoms": 0.75, "formation_energy_eV_per_atom": -0.059, "structure_is_from": "the Materials Project"}, {"formula": "As", "share_of_atoms": 0.25}], "energy_above_that_mixture_meV_per_atom": 49}, "structure": {"cell": {"a": 12.119, "b": 3.927, "c": 4.297, "beta": 109.66}, "sites": [["Au", "2a", 0, 0, 0], ["Sb", "2a", 0.2419, 0, 0.1929], ["Sb", "2a", 0.5073, 0, 0.5084], ["As", "2a", 0.769, 0, 0.8017]], "relaxed_in": "r²SCAN", "before_relaxation": {"source": "a calculated one from the Alexandria database", "space_group": "Cm", "cell": {"a": 12.262, "b": 3.955, "c": 4.306, "beta": 109.93}, "sites": [["Au", "2a", 0, 0, 0], ["Sb", "2a", 0.2422, 0, 0.1974], ["Sb", "2a", 0.509, 0, 0.5103], ["As", "2a", 0.7691, 0, 0.7979]]}}, "notes_on_the_results": {"notes": ["Through its 4 As, Sb1 shares edges with 4 Sb, and corners with 8 Sb (Sb–As–Sb 82 to 165°). Through its 1 As, Sb2 shares corners with 4 Sb (Sb–As–Sb 82 to 86°). That count leaves out Au.", "Another structure of this formula, one from Alexandria in space group Pmm2, lies 8 meV per atom below the crystal. That structure has a formation energy of −0.003 eV per atom and 24.0 Å³ per atom, and is listed with 4 atoms in its primitive cell. On its own mesh of k-points, that structure's gap is zero in r²SCAN.", "No lower state came from starting with parallel or opposed spins."]}, "run_times": {"relaxation_and_ground_state": ["The learned potential PET-MAD, first guess at the structure, which DFT may not use (4 atoms): 16 s on 4 vCPUs (AMD EPYC).", "r²SCAN single point, 9 runs: from 7 s (4 atoms, 360 k-points, light settings) to 39 s (8 atoms, 180 k-points, spin-polarised, light settings) on 4 vCPUs (AMD EPYC), summing to 2.4 min.", "r²SCAN single point, 2 runs (8 atoms, spin-polarised, light settings): 16 s (200 k-points) and 22 s (240 k-points) on 16 vCPUs (AMD EPYC).", "r²SCAN relaxation (4 atoms, 392 k-points, 7 steps): 32 s on 4 vCPUs (AMD EPYC).", "r²SCAN relaxation (4 atoms, 2,304 k-points, 7 steps): 38 s on 16 vCPUs (AMD EPYC).", "r²SCAN single point with band energies (4 atoms, 480 k-points, bands at 614 k-points): 13 s on 16 vCPUs (AMD EPYC).", "r²SCAN single point with density of states (4 atoms, 1,620 k-points): 16 s on 16 vCPUs (AMD EPYC).", "r²SCAN+SOC single point with density of states (4 atoms, 1,620 k-points): 63 s on 16 vCPUs (AMD EPYC).", "Together these used 58 vCPU-minutes."]}}